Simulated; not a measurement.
{"formula": "CaY2Mg", "space_group": "P4/mmm", "property": "optical response and colour of a metal", "method": {"name": "r²SCAN", "program": "dft", "known_error": "In our tests on 21 metals, its reflectance near 633 nm missed the measured one by 4 percentage points in the median, but by 19 to 28 in copper, TiN and AuAl₂, and in an earlier test by 38 in VN."}, "notes": ["The spectrum is that of independent particles, without local fields or spin–orbit coupling. The free electrons' damping isn't calculated, but taken as 0.1 eV. The transitions between bands are smeared by 0.1 eV, and their lifetimes, which would smooth peaks and dips, are left out.", "A reflectance is a flat surface's at normal incidence, and the colour is that of its mirror reflection in daylight. They and ε are means over polarisations. The film is free-standing and has that mean ε, and the sunlight is AM1.5G. The sphere is far smaller than the wavelength, and a value for a range is a mean over photon energy.", "The lowest plasmon is taken as the first energy at which ε₁ rises through zero with an ε₂ under 2, or under 5 if that zero is sharp. The strongest peak of energy loss can lie far higher. Over 8 eV ε₁ often grazes zero, so the plasmon can be many eV wide, and another zero could have counted. Its energy hasn't been tested against measurement."], "values": {"unscreened_plasma_energy_of_free_electrons_eV": 2.04, "least_unscreened_plasma_energy_over_polarisations_eV": 1.92, "polarisation_of_plasmon_and_onset": "along c", "lowest_plasmon_eV": 10.48, "interband_onset_eV": null, "reflectance_percent": {"450 nm": 56, "550 nm": 57, "633 nm": 60, "650 nm": 60}, "permittivity_at_633_nm": {"ε1": -6.6, "ε2": 13}, "interband_ε2": {"0.5 eV": 74, "0.75 eV": 46, "1 eV": 31, "1.25 eV": 25, "1.5 eV": 21, "2 eV": 13, "3 eV": 5.4, "5 eV": 3.0}, "plasmonic_quality_−ε1/ε2_at_633_nm": 0.49, "colour_CIELAB": {"L*": 80, "a*": 1, "b*": 2, "C*": 2}, "sunlight_absorbed_by_an_opaque_piece_percent": 40, "daylight_through_a_10_nm_film_percent": 36, "width_of_hyperbolic_range_eV": 0.0, "absorption_of_a_small_sphere_in_water_um2_per_um3": {"400 to 700 nm": 32, "700 to 1350 nm": 6.3}, "mean_interband_ε2_from_800_to_2500_nm": 36}, "structure": {"cell": {"a": 3.79, "c": 9.121}, "sites": [["Ca", "1a", 0, 0, 0], ["Y", "2h", 0.5, 0.5, 0.2995], ["Mg", "1b", 0, 0, 0.5]], "relaxed_in": "r²SCAN", "starting_structure": "a calculated one from the Alexandria database"}, "ground_state": {"method": "r²SCAN", "program": "dft", "energy_above_hull_meV_per_atom": 75, "magnetic_order": "none"}, "notes_on_the_results": {"notes": ["The free electrons' plasma energy is 2.04 eV (1.9 across c and 2.3 along c). The plasmon is given for light polarised along c, where the crystal conducts best. That polarisation's ε₁ first rises through zero at 0.19 eV, but with an ε₂ of 131 that is too damped to count as a plasmon. The lowest zero that is sharp, or has little loss, is the plasmon at 10.48 eV.", "Up to 8 eV, the mean ε₂ of the transitions between bands has a local peak of 6.6 at 6.4 eV. For light polarised along c, the ε₂ of the transitions between bands is already over 1 at 0.3 eV, the lowest energy that is looked at, so no onset is given. A clear window, in which it stays under 1 just above the plasmon, is looked for only where the plasmon lies under 5 eV.", "At 633 nm, depending on the polarisation, it reflects 57% across c and 66% along c, a contrast of 9 points.", "Between 0.5 and 5 eV, a small sphere of it in water absorbs with its most prominent peak at 4.40 eV, where its cross-section for each volume is 98 μm² per μm³ and ε is −2.3 + 2.6i for the polarisation that absorbs most. The sphere's plasmon needs ε₁ near −3.5 and a small ε₂.", "From 4.79 eV to 5.46 eV, ε₁ is negative for one polarisation and positive for another, and that is the widest of several such stretches. But to count as hyperbolic it has to be larger in size than ε₂ in both, and no such range is 0.05 eV wide. Within that stretch it comes nearest at 5.08 eV, where ε is −0.99 + 3.2i across c and 0.96 + 2.7i along c."]}, "run_times": {"this_property": ["r²SCAN single point with independent-particle optics (4 atoms, 432 k-points, 73 bands, k·p interpolation between the k-points): 64 s on 4 vCPUs (Intel Xeon)."]}}